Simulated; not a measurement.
{"material": "amorphous Ge₁₂Si₉S₇₉", "family": "selector and phase-change alloys", "design": {"base": "S", "second": "Si", "second_percent": 9, "third": "Ge", "third_percent": 12, "fourth": null, "fourth_percent": 0}, "nominal_atomic_percent": {"Ge": 12.0, "S": 79.0, "Si": 9.0}, "method": "One cell of this glass, which learned potentials quenched from the melt and DFT then relaxed. One cell's values scatter about the glass's. The melts were cooled under a load, which was chosen to bring six trial glasses near their measured densities. So fast a quench leaves more disorder than a real glass has, and the composition may really crystallise or unmix. VASP then calculated the cells in r²SCAN+rVV10 at one k-point, without spin. A cell counts as relaxed if no force is over 0.15 eV/Å. A learned potential proposes how the ions follow a strain or a field, and directions in which it slides are pinned. That can leave one cell's modulus a fifth too high. The moduli are Voigt's averages, an upper bound. Neighbours are counted within 0.4 Å of the sum of their covalent radii but not across four-membered rings, and their means are over the atoms. The mean bond length averages each kind of bond's median. The formation energy is from the elements' crystals and molecules, whose runs had their own cutoff and k-meshes, with no correction. The electrons' responses are plain r²SCAN's. The spectrum is of independent electrons on a finer mesh, with the empty bands raised by HSE06's shift. Tauc's line is fitted where α is 100,000 to 400,000 per cm. The index is at 1550 nm, from that spectrum alone. The index leaves out the defects' absorption, below the Tauc gap or under 0.25 eV in r²SCAN. A nearly gapless cell's index can be a fifth from the others'.", "check_against_measurements": {"summary": "Against measurements on chalcogenide films and glasses, this method's mean error, and its root-mean-square error in a change, were: density 3% low and 4% (32 cases, and 1 with no value); Young's modulus 14% low and 20% (32 cases); index 7% high and 11% (18 cases); dielectric constant κ 4% high and 24% (8 cases, and 2 with no value); Tauc gap 22% low and 29% (27 cases). Over amorphous materials of all sorts, they were 1% high and 2% for 50 bond lengths, and 1% high and 13% for 53 coordination numbers. Between like materials the Tauc gap did no better than predicting no change. There were too few cases to judge dielectric constant κ. No formation energy or thermal conductivity was compared.", "properties": {"density": {"bar": "met", "least_change_taken_as_resolved": "10%"}, "Young's modulus": {"bar": "missed, with an error in a change of 20%, against a bar of 13% and 44% for predicting no change", "least_change_taken_as_resolved": "22%"}, "refractive index": {"bar": "missed, with an error in a change of 11%, against a bar of 3.5% and 22% for predicting no change", "least_change_taken_as_resolved": "13%"}, "mean bond length": {"bar": "missed, with an error in a change of 2.7% among films, against a bar of 2% and 22% for predicting no change", "least_change_taken_as_resolved": "4%"}, "mean coordination number": {"bar": "missed, with an error in a change of 13% (15% among films), against a bar of 10% and 69% for predicting no change", "least_change_taken_as_resolved": "17%"}}, "failed": {"Tauc gap, between like materials": "an error in a change of 29%, against a bar of 9% and 24% for predicting no change"}}, "atoms_in_the_cell": {"Ge": 12, "S": 79, "Si": 9}, "density_g_per_cm3": 2.217, "youngs_modulus_gpa": 10.662, "mean_coordination": 2.42, "mean_bond_length_angstrom": 2.151, "formation_energy_ev_per_atom": -0.257, "bulk_modulus_gpa": 7.348, "shear_modulus_gpa": 4.237, "failures": [], "structure_from_the_learned_potential": {"cubic_cell_side_angstrom": 13.912, "positions_angstrom": {"Ge": [[8.145, 1.073, 12.257], [13.884, 5.618, 8.579], [8.962, 5.149, 7.478], [0.053, 8.235, 10.932], [5.8, 4.104, 6.501], [6.894, 7.253, 2.846], [8.067, 10.108, 4.403], [6.995, 2.641, 9.228], [11.721, 13.909, 1.928], [2.048, 1.284, 10.241], [9.41, 13.361, 4.357], [2.566, 3.344, 1.806]], "S": [[11.313, 0.564, 4.039], [2.568, 3.939, 12.337], [4.913, 7.609, 3.808], [1.591, 10.581, 2.545], [3.851, 9.315, 0.555], [12.293, 8.58, 4.393], [8.987, 13.793, 6.472], [6.559, 0.54, 8.654], [2.361, 1.85, 8.075], [1.325, 3.31, 13.836], [1.168, 6.965, 4.014], [2.177, 12.819, 12.464], [4.322, 9.996, 6.001], [13.824, 10.436, 10.802], [13.834, 1.529, 10.989], [11.503, 11.898, 7.082], [7.585, 0.2, 3.31], [6.926, 0.939, 0.19], [10.195, 10.288, 10.545], [9.022, 3.163, 8.497], [1.911, 12.792, 6.892], [5.212, 3.834, 8.629], [2.098, 7.468, 11.329], [3.685, 0.403, 2.541], [1.833, 9.296, 0.925], [6.988, 7.921, 0.684], [7.107, 5.891, 6.482], [12.8, 11.981, 1.635], [9.391, 6.973, 12.124], [3.524, 2.285, 11.617], [8.214, 9.542, 0.756], [13.588, 4.693, 6.547], [13.185, 10.815, 7.017], [12.737, 4.531, 10.162], [0.602, 11.817, 5.718], [11.973, 13.36, 8.563], [5.348, 11.199, 8.839], [12.739, 7.569, 12.691], [2.718, 1.087, 4.211], [8.302, 6.559, 10.432], [2.082, 9.387, 8.431], [12.824, 2.574, 9.574], [7.759, 10.35, 6.611], [8.655, 7.973, 4.02], [1.268, 2.286, 3.35], [10.125, 13.711, 9.338], [9.407, 2.781, 1.738], [7.051, 11.145, 1.333], [0.203, 8.051, 5.43], [3.186, 5.457, 2.034], [4.215, 10.346, 12.73], [9.628, 6.789, 8.844], [6.825, 2.657, 11.417], [4.822, 7.733, 8.954], [13.103, 7.671, 8.941], [12.545, 7.569, 2.622], [4.056, 12.373, 13.138], [0.935, 12.376, 1.879], [9.479, 5.493, 13.514], [11.705, 12.616, 12.248], [9.865, 13.263, 0.888], [12.63, 1.706, 0.818], [6.25, 10.595, 3.145], [5.546, 13.12, 5.735], [10.222, 1.86, 12.172], [11.825, 3.703, 6.468], [6.818, 2.402, 5.472], [10.372, 4.967, 5.733], [9.9, 11.237, 3.863], [2.202, 5.693, 8.349], [8.035, 12.819, 11.638], [11.442, 4.67, 13.671], [3.963, 4.529, 5.293], [2.434, 13.003, 10.419], [13.469, 5.87, 3.294], [12.086, 9.357, 13.51], [6.669, 5.007, 2.833], [0.908, 0.753, 7.182], [4.476, 2.174, 1.851]], "Si": [[5.847, 11.275, 6.752], [8.521, 0.845, 1.549], [6.965, 0.579, 6.579], [11.948, 10.584, 11.762], [4.708, 5.511, 3.546], [2.729, 7.525, 9.29], [4.163, 9.584, 8.088], [10.006, 12.373, 10.972], [10.825, 2.668, 0.156]]}}, "structure_relaxed_by_dft": {"cubic_cell_side_angstrom": 13.992, "positions_angstrom": {"Ge": [[8.205, 1.044, 12.308], [13.968, 5.669, 8.658], [9.026, 5.115, 7.489], [0.093, 8.315, 10.992], [5.839, 4.097, 6.54], [6.928, 7.296, 2.924], [8.092, 10.182, 4.477], [7.022, 2.632, 9.272], [11.729, 13.951, 1.931], [2.018, 1.312, 10.335], [9.415, 13.438, 4.376], [2.582, 3.293, 1.849]], "S": [[11.303, 0.583, 4.033], [2.507, 3.933, 12.466], [4.911, 7.611, 3.83], [1.624, 10.808, 2.609], [3.909, 9.532, 0.651], [12.39, 8.653, 4.134], [9.009, 13.862, 6.504], [6.578, 0.531, 8.685], [2.316, 1.922, 8.167], [1.3, 3.264, 13.978], [1.158, 6.963, 4.077], [2.075, 12.93, 12.527], [4.33, 10.087, 5.985], [13.95, 10.515, 10.826], [13.896, 1.602, 11.101], [11.664, 12.112, 7.039], [7.596, 0.183, 3.294], [6.959, 0.881, 0.155], [10.355, 10.375, 10.63], [9.07, 3.178, 8.6], [1.967, 12.938, 6.962], [5.24, 3.827, 8.669], [2.154, 7.547, 11.352], [3.611, 0.33, 2.601], [1.915, 9.418, 1.097], [7.063, 7.919, 0.748], [7.156, 5.89, 6.554], [12.825, 12.027, 1.673], [9.483, 6.927, 12.137], [3.503, 2.312, 11.719], [8.289, 9.534, 0.84], [13.63, 4.763, 6.627], [13.303, 10.964, 7.067], [12.843, 4.594, 10.26], [0.701, 11.921, 5.8], [12.049, 13.567, 8.532], [5.282, 11.284, 8.843], [12.788, 7.663, 12.709], [2.678, 1.04, 4.256], [8.422, 6.553, 10.413], [2.071, 9.403, 8.391], [12.896, 2.63, 9.664], [7.749, 10.45, 6.68], [8.682, 8.044, 4.105], [1.256, 2.29, 3.402], [10.212, 13.796, 9.383], [9.44, 2.72, 1.712], [7.121, 11.14, 1.39], [0.186, 8.198, 5.318], [3.246, 5.41, 2.067], [4.199, 10.55, 12.887], [9.738, 6.766, 8.827], [6.831, 2.593, 11.465], [4.834, 7.808, 8.945], [13.207, 7.738, 9.008], [12.748, 7.565, 2.49], [3.955, 12.567, 13.255], [0.868, 12.503, 1.792], [9.586, 5.459, 13.539], [11.854, 12.731, 12.304], [9.891, 13.285, 0.868], [12.675, 1.645, 0.819], [6.284, 10.62, 3.18], [5.566, 13.218, 5.751], [10.27, 1.887, 12.238], [11.897, 3.699, 6.6], [6.916, 2.412, 5.536], [10.433, 4.881, 5.754], [9.927, 11.306, 3.909], [2.212, 5.726, 8.398], [8.178, 12.87, 11.689], [11.526, 4.641, 13.794], [4.011, 4.501, 5.315], [2.353, 13.087, 10.484], [13.553, 5.836, 3.327], [12.263, 9.464, 13.598], [6.743, 5.037, 2.92], [0.927, 0.801, 7.218], [4.461, 2.068, 1.869]], "Si": [[5.829, 11.366, 6.775], [8.549, 0.788, 1.523], [6.993, 0.57, 6.616], [12.102, 10.686, 11.846], [4.759, 5.501, 3.576], [2.746, 7.578, 9.295], [4.149, 9.643, 8.068], [10.169, 12.462, 11.025], [10.884, 2.632, 0.155]]}}, "run_times": ["melt and quench on a learned NEP in LAMMPS, and an anneal on PET-MAD-S 1.6, 6 runs (100 atoms): 1,146 to 1,218 s each on 4 vCPUs (AMD EPYC).", "r²SCAN+rVV10 relaxation in VASP, 6 runs (100 atoms): 342 to 924 s each on 16 vCPUs (AMD EPYC).", "r²SCAN response to a field in VASP, 4 runs (100 atoms): 739 to 1,937 s each on 16 vCPUs (AMD EPYC, Intel Xeon).", "r²SCAN+rVV10 force constants in VASP, 4 runs (100 atoms): 497 to 1,273 s each on 16 vCPUs (AMD EPYC).", "r²SCAN+rVV10 elastic constants in VASP, 6 runs (100 atoms): 724 to 1,589 s each on 16 vCPUs (AMD EPYC, Intel Xeon).", "HSE06 levels in VASP, 4 runs (100 atoms): 141 to 200 s each on 16 vCPUs (AMD EPYC, Intel Xeon).", "r²SCAN optical spectrum in VASP, 4 runs (100 atoms): 499 to 835 s each on 16 vCPUs (AMD EPYC)."]}